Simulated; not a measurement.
{"formula": "IrZn8Ga2", "space_group": "C2/m", "property": "optical response and colour of a metal", "method": {"name": "r²SCAN", "program": "dft", "known_error": "In our tests on 21 metals, its reflectance near 633 nm missed the measured one by 4 percentage points in the median, but by 19 to 28 in copper, TiN and AuAl₂, and in an earlier test by 38 in VN."}, "notes": ["The spectrum is that of independent particles, without local fields or spin–orbit coupling. The free electrons' damping isn't calculated, but taken as 0.1 eV. The transitions between bands are smeared by 0.1 eV, and their lifetimes, which would smooth peaks and dips, are left out.", "A reflectance is a flat surface's at normal incidence, and the colour is that of its mirror reflection in daylight. They and ε are means over polarisations. The film is free-standing and has that mean ε, and the sunlight is AM1.5G. The sphere is far smaller than the wavelength, and a value for a range is a mean over photon energy. The dip is the lowest clear local minimum from 390 to 750 nm, and its place is only rough.", "The lowest plasmon is taken as the first energy at which ε₁ rises through zero with an ε₂ under 2, or under 5 if that zero is sharp. The strongest peak of energy loss can lie far higher. Over 8 eV ε₁ often grazes zero, so the plasmon can be many eV wide, and another zero could have counted. Its energy hasn't been tested against measurement."], "values": {"unscreened_plasma_energy_of_free_electrons_eV": 4.79, "least_unscreened_plasma_energy_over_polarisations_eV": 4.11, "polarisation_of_plasmon_and_onset": "in the direction in which the crystal conducts best", "lowest_plasmon_eV": 14.32, "interband_onset_eV": null, "reflectance_percent": {"450 nm": 63, "550 nm": 60, "633 nm": 60, "650 nm": 59}, "permittivity_at_633_nm": {"ε1": 0.06, "ε2": 29}, "dip_in_reflectance": {"wavelength_nm": 670, "reflectance_percent": 59}, "interband_ε2": {"0.5 eV": 62, "0.75 eV": 54, "1 eV": 43, "1.25 eV": 36, "1.5 eV": 31, "2 eV": 29, "3 eV": 22, "5 eV": 6.2}, "colour_CIELAB": {"L*": 82, "a*": 1, "b*": -2, "C*": 3}, "sunlight_absorbed_by_an_opaque_piece_percent": 36, "daylight_through_a_10_nm_film_percent": 15, "width_of_hyperbolic_range_eV": 0.0, "absorption_of_a_small_sphere_in_water_um2_per_um3": {"400 to 700 nm": 9.5, "700 to 1350 nm": 4.1}, "mean_interband_ε2_from_800_to_2500_nm": 44}, "structure": {"cell": {"a": 11.787, "b": 5.028, "c": 6.495, "beta": 119.28}, "sites": [["Ir", "2a", 0, 0, 0], ["Zn", "4i", 0.2591, 0, 0.2301], ["Zn", "4i", 0.3939, 0, 0.006], ["Zn", "8j", 0.109, 0.2503, 0.395], ["Ga", "4i", 0.1349, 0, 0.7804]], "relaxed_in": "r²SCAN", "starting_structure": "a calculated one from the Alexandria database"}, "ground_state": {"method": "r²SCAN", "program": "dft", "energy_above_hull_meV_per_atom": 69, "magnetic_order": "none"}, "notes_on_the_results": {"notes": ["The free electrons' plasma energy is 4.79 eV (5.5 along b, 4.6 at 20° from c and 4.1 at 49° from a). The plasmon is given for light polarised in the direction in which the crystal conducts best. With the transitions between bands, the lowest plasmon lies at 14.32 eV, where that polarisation's ε₁ rises through zero and ε₂, with the free electrons' part, is 0.69.", "For light polarised in the direction in which the crystal conducts best, the ε₂ of the transitions between bands is already over 1 at 0.3 eV, the lowest energy that is looked at, so no onset is given. A clear window, in which it stays under 1 just above the plasmon, is looked for only where the plasmon lies under 5 eV.", "At 633 nm, by axis, ε is −6.6 + 36i at 41° from c, −5.0 + 29i along b and 12 + 24i at 11° from a. Depending on the polarisation, the reflectance runs from 52 to 66%, a contrast of 14 points.", "The absorption of a small sphere of it in water has no strong, clear peak between 0.5 and 5 eV, but rises to 68 μm² per μm³ by 5 eV. The sphere's plasmon needs ε₁ near −3.5 and a small ε₂.", "From 0.57 eV to 2.84 eV, ε₁ is negative for one polarisation and positive for another. But to count as hyperbolic it has to be larger in size than ε₂ in both, and no such range is 0.05 eV wide. Within that stretch it comes nearest at 1.40 eV, where ε is −13 + 32i along b and 10 + 26i at 29° from c."]}, "run_times": {"this_property": ["r²SCAN single point with independent-particle optics (11 atoms, 392 k-points, 196-point k-mesh for the optics, 129 bands, k·p interpolation between the k-points): 51 s on 16 vCPUs (AMD EPYC)."]}}